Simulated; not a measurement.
{"formula": "CuN3", "space_group": "I4_1/amd", "property": "relaxed structure and ground state", "method": {"name": "r²SCAN-L", "program": "VASP 6.6.1", "in_general": "The crystal is relaxed with density functional theory in VASP, a plane-wave PAW code, using r²SCAN-L, a meta-GGA functional that takes the density's Laplacian in place of the orbitals' kinetic energy, with spin. DFT starts from a learned potential's guess (PET-MAD or PET-OMat) where that lies near the starting structure, and from the starting structure too where the guess goes far. A few collinear magnetic orders are tried wherever a moment survives, and the relaxation keeps the starting symmetry unless such an order lowers it. All this is at 0 K, for perfectly ordered crystals, without zero-point energy, spin–orbit coupling, a Hubbard U or long-range dispersion forces. VASP gives the energies, forces and stresses, and our own optimiser moves the atoms and the cell, with the stress corrected for the finite cutoff. With moments it converges badly in VASP at these settings. In our tests on 16 small magnets a tenth of its runs failed, and only four crystals had a result after four or more hours on 16 CPUs. Four elements that it doesn't take here converged in it to energies that seem too low by over 0.1 eV per atom, and a compound could do the same.", "caveats": ["In our tests this functional took one or more elements, which it isn't run on, to energies that seem too low by over 0.1 eV per atom. A compound could do the same."]}, "values": {"volume_Å3_per_atom": 13.44, "density_g_per_cm3": 3.26, "formation_energy_eV_per_atom": 0.604, "band_gap_eV": 1.45, "least_direct_gap_eV": 1.45, "magnetic_order": "none"}, "structure": {"origin_choice": 2, "cell": {"a": 8.621, "c": 5.788}, "sites": [["Cu", "8c", 0, 0, 0], ["N", "8d", 0, 0, 0.5], ["N", "16h", 0, 0.0519, 0.6884]], "relaxed_in": "r²SCAN-L", "starting_structure": "a measured one from the Crystallography Open Database", "before_relaxation": {"space_group": "I4_1/a", "origin_choice": 2, "cell": {"a": 8.653, "c": 5.594}, "sites": [["Cu", "8c", 0, 0, 0], ["N", "8d", 0, 0, 0.5], ["N", "16f", 0.077, 0.077, 0.375]]}}, "measured": ["The calculation began from the structure of COD 2310148 (Wilsdorf, Acta Crystallographica, 1948, doi:10.1107/S0365110X48000314)."], "notes_on_the_results": {"notes": ["Relaxed CuN₃: space group I4_1/amd, 16 atoms in the primitive cell, 13.44 Å³ per atom, 3.26 g/cm³", "The crystal began in space group I4_1/a with 16 atoms in the primitive cell, and ended within 0.03 Å of this higher symmetry.", "Neighbours: Cu has 2 N at 1.86 Å (180° apart) [4 more N at 2.77 Å]. N1 has 2 N at 1.18 Å (180° apart). N2 has 1 N at 1.18 Å and 1 Cu at 1.86 Å (N–N–Cu 144°). The shortest Cu–Cu distance is 3.37 Å.", "The strongest bonds, judged by their lengths, form chains, and the shortest contact between those is Cu–N at 2.77 Å.", "DFT ends in this structure both from the starting structure and from a learned potential's guess.", "Formation energy: 0.604 eV per atom, from fcc Cu (space group Fm-3m) and N₂ molecules.", "Magnetism: no moments survive from a start with parallel spins.", "Band gap (r²SCAN-L): 1.45 eV, direct, at Γ."]}, "run_times": {"this_calculation": ["The learned potential PET-MAD, first guess at the structure, which DFT may not use (16 atoms): 13 s on 4 vCPUs (Intel Xeon).", "VASP, r²SCAN-L single point, 2 runs (16 atoms, 32 k-points, spin-polarised, light settings): 3.6 to 3.8 min each on 4 vCPUs (AMD EPYC).", "The learned potential PET-OMat, finite-difference Hessian to precondition DFT's relaxation, 4 runs (16 atoms): 9 to 12 s each on 4 vCPUs (AMD EPYC), summing to 42 s.", "VASP, r²SCAN-L relaxation, 3 runs (16 atoms): from 5.8 min (3×3×3 k-mesh, 6 steps) to 11 min (32 k-points, 8 steps) on 16 vCPUs (AMD EPYC), summing to 24 min.", "VASP, r²SCAN-L relaxation, unconverged (16 atoms, 3×3×3 k-mesh, 26 steps): 24 min on 16 vCPUs (AMD EPYC).", "VASP, r²SCAN-L single point with band energies (16 atoms, 45 k-points, bands at 45 k-points): 4.5 min on 16 vCPUs (AMD EPYC).", "Together these used 15 vCPU-hours."]}}